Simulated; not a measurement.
{"property": "migration barrier, by several methods", "host": "Si2N2O", "host_structure": "orthorhombic", "defect": "interstitial V", "charge": 2, "unpaired_electrons": 3, "definition": "The highest point of the lowest path that was found on which the guest can travel without end in at least one direction, counted from the defect's lowest form (a form is a relaxed local minimum), at a fixed charge and spin. As for diffusion in equilibrium, the path needn't pass through that form, though a guest that starts there has to get out of it first. The guest may take a host atom's site while that atom stays beside it (within 3.3 Å for the lowest form, unless the path has a lower one, and about 4.7 Å on the way, or 0.3 Å more in the larger cell). It leaves out the energy to form the defect, and any trapping at others. That path is r²SCAN's, for travel along [0 0 1]. A rough first look in r²SCAN tried the charges +5, +4, +3 and +2, and set aside +5 and +4, for which it had no lowest form that held its carriers. This one was taken as the lowest of the rest over part of the gap. It needn't be the stable one at a given Fermi level.", "in_every_method": "The structures are r²SCAN's, in fixed supercells on the host's r²SCAN lattice, and the other methods' values are at those. A method shares the doubts of those that it builds on. There is no zero-point, thermal or spin–orbit term, and the two functionals have no added dispersion term. The number of unpaired electrons is held. A charged cell has a uniform background, and no correction, which would nearly cancel in a barrier.", "check_against_measurements": "The only measured barriers of interstitials in oxides were of H, Li and He in TiO₂, SnO₂ and In₂O₃. The methods agreed far better with each other than with those. The search can miss a lower form or path, which no later method would mend, and a measured barrier can include trapping or be along a harder direction.", "methods": [{"method": "r²SCAN", "program": "dft", "how": "Plane-wave PAW DFT, on the host's r²SCAN lattice, with the supercell fixed and all atoms free. Forms were relaxed from many starts and joined by climbing-image elastic bands, in r²SCAN at 420 eV, in 80 sites with one mean-value k-point. The search then went on from its low forms and hops in 240 sites with the Γ point. In all it took 85 relaxations and 45 bands in r²SCAN. r²SCAN's barrier is from single points on the deciding structures, at 520 eV with one mean-value k-point. Those runs were made earlier, and aren't among the times below.", "known_error": "It missed 5 measured barriers in oxides by 0.42 eV on average (at worst 1.16 too low).", "barrier_eV": 0.7}, {"method": "HSE06", "program": "dft", "how": "r²SCAN's value, plus the change from r²SCAN to HSE06 in self-consistent single points, in 80 sites at 520 eV with one mean-value k-point.", "known_error": "It missed 5 measured barriers in oxides by 0.44 eV on average (at worst 1.17 too low).", "barrier_eV": 0.64}, {"method": "RPA+ on r²SCAN's orbitals", "program": "dft", "how": "r²SCAN's value, plus the change from r²SCAN to exact exchange with random-phase correlation and a local short-range correction, evaluated once on r²SCAN's orbitals. That is for the whole cell of 80 sites at 500 eV, without the cores' correlation, at the one k-point (½, ½, 0).", "known_error": "It missed 5 measured barriers in oxides by 0.47 eV on average (at worst 1.16 too low). Another k-point moved its change by up to 0.24 eV in a test with a small gap, and by 0.03 or less in four others.", "barrier_eV": 0.76, "each_run_with_its_scf": ["12.1 minutes on 32 vCPUs, with 20 GiB", "13.0 minutes on 32 vCPUs, with 20 GiB"]}, {"method": "RPA+ on HSE06's orbitals", "program": "dft", "how": "HSE06's value, plus the change from HSE06 to exact exchange with random-phase correlation and a local short-range correction, evaluated once on HSE06's orbitals. That is for the whole cell of 80 sites at 500 eV, without the cores' correlation, at the one k-point (½, ½, 0).", "known_error": "It missed 5 measured barriers in oxides by 0.47 eV on average (at worst 1.16 too low). Other k-points moved its change by up to 0.05 eV in five hops in Si and Ge.", "barrier_eV": 0.76, "each_run_with_its_scf": ["14.3 minutes on 32 vCPUs, with 30 GiB", "16.8 minutes on 32 vCPUs, with 30 GiB"]}, {"method": "CCSD(T) embedded in RPA+", "program": "dft", "how": "The value in RPA+ on HSE06's orbitals, plus the change when coupled cluster with singles, doubles and perturbative triples replaces it for a region around the defect, in the same cell and at the same k-point. It keeps about 8 to 11 virtual natural orbitals for each occupied one, with an MP2 correction for more. The rest of the crystal stays in RPA+.", "known_error": "It missed 5 measured barriers in oxides by 0.46 eV on average (at worst 1.13 too low). A larger region or more virtual orbitals moved it by up to 0.03 eV in five simple closed-shell hops.", "why_null": "It wasn't run, since a region of whole shells, with all the nearest neighbours of the atoms that change, would have over about 33 occupied orbitals, the limit that was set for these machines' memory.", "barrier_eV": null}], "structures": {"about": "r²SCAN's places in the smaller cell, in Å, of the atoms near the change, at the minimum and then at the saddle, where like atoms are paired by nearness. The saddle needn't lie beside the minimum, so the arrows needn't show a single hop, and an atom's periodic image may be nearer to the guest than the place that is shown.", "unit_cell_ang": [[8.884, 0.0, 0.0], [0.0, 5.501, 0.0], [0.0, 0.0, 4.856]], "supercell_ang": [[8.884, -5.501, 0.0], [8.884, 5.501, 0.0], [0.0, -5.501, 9.712]], "atoms": ["V 0.00 0.00 0.00 → -0.07 0.51 1.24", "O 0.00 -0.72 2.33 → 0.00 -0.97 2.59", "O 0.00 2.30 0.16 → -0.02 2.34 0.14", "O 0.00 -0.67 -2.11 → 0.02 -0.76 -2.35", "N 1.85 -1.23 -0.34 → 1.89 -1.27 -0.39", "N -1.85 -1.23 -0.34 → -1.81 -1.20 -0.35", "N -2.51 0.12 2.04 → -2.24 0.19 1.98", "N 2.51 0.12 2.04 → 2.25 0.16 1.97", "Si -1.57 -1.12 2.78 → -1.63 -1.21 2.85", "N 2.42 1.44 -0.39 → 2.47 1.48 -0.40", "N -2.43 1.44 -0.39 → -2.52 1.52 -0.39", "Si 1.61 -1.13 -2.08 → 1.57 -1.13 -2.09", "Si -1.62 -1.13 -2.08 → -1.54 -1.10 -2.08", "Si -1.59 2.74 0.39 → -1.63 2.79 0.35", "Si 1.57 -1.12 2.78 → 1.63 -1.23 2.83", "Si 1.59 2.74 0.39 → 1.60 2.76 0.34", "Si 2.92 -0.03 0.39 → 2.85 -0.04 0.33", "Si -2.92 -0.03 0.39 → -2.86 -0.01 0.35", "N -1.95 2.87 2.05 → -1.92 2.90 2.04", "O 0.00 -3.13 0.11 → 0.00 -3.14 0.22", "N 1.95 2.87 2.05 → 1.88 2.85 2.03", "Si 1.57 -2.82 0.39 → 1.59 -2.82 0.36", "Si -1.57 -2.82 0.39 → -1.57 -2.78 0.38"]}, "run_times": ["r²SCAN single point, in the DFT code, 2 runs (81 atoms): 12 to 13 s each on 16 vCPUs (AMD EPYC).", "HSE06 single point, in the DFT code, 2 runs (81 atoms): 66 to 83 s each on 16 vCPUs (AMD EPYC).", "RPA+ single point on r²SCAN's orbitals, in the DFT code, 2 runs (81 atoms): 725 to 780 s each on 32 vCPUs (AMD EPYC).", "RPA+ single point on HSE06's orbitals, in the DFT code, 2 runs (81 atoms): 861 to 1,012 s each on 32 vCPUs (AMD EPYC)."]}